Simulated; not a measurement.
{"formula": "Mo2FeB2", "space_group": "Immm", "property": "electric field gradients and quadrupole couplings", "method": {"name": "r²SCAN", "program": "dft", "known_error": "In our tests on 74 crystals, none a known magnet or with a U, 83 quadrupole couplings lay typically 10% from the measured ones, but small ones can be far off, and in four salts with nearly degenerate d orbitals Fe's Mössbauer splittings were mostly 1.6 to 3 times too large."}, "notes": ["The gradients are for atoms at rest. Vzz is the tensor's principal value of largest size. A coupling is the size of eQVzz/h, for the isotope's tabulated quadrupole moment Q (Stone, IAEA, INDC(NDS)-0833, 2021).", "The gradients are those of the magnetic state, whose order, uneven filling of the orbitals or slight distortion can give a site a gradient or an asymmetry that the structure's symmetry forbids. Where it makes a site's atoms differ, the largest is given. An NQR line leaves out the hyperfine field of that order, which would split it.", "The remaining notes are on the crystal's structure and ground state.", "r²SCAN puts the magnetic metals Cr, Fe and Co too low in energy beside many of their compounds, so one that has been made can seem unstable, most of all where that element is among its competing phases.", "A non-collinear magnetic order, of which none was calculated, may be lower.", "r²SCAN can give a metal moments that are too large, or that the real one lacks, and can choose the wrong order."], "caution": "Some of these results are doubtful; see the notes after them.", "values": {"sites": {"Mo": {"Vzz_1e21_V_per_m2": 1.08, "asymmetry": 0.87, "isotope": "95Mo", "quadrupole_coupling_size_MHz": 0.573, "highest_NQR_line_MHz": 0.155}, "Fe": {"Vzz_1e21_V_per_m2": 2.06, "asymmetry": 0.33}, "B": {"Vzz_1e21_V_per_m2": -0.27, "asymmetry": 0.63, "Vzz_axis": "along a", "isotope": "11B", "quadrupole_coupling_size_MHz": 0.265, "highest_NQR_line_MHz": 0.141}}}, "structure": {"cell": {"a": 3.122, "b": 4.645, "c": 7.141}, "sites": [["Mo", "4i", 0, 0, 0.2968], ["Fe", "2b", 0, 0.5, 0.5], ["B", "4g", 0, 0.3042, 0]], "relaxed_in": "r²SCAN", "starting_structure": "a calculated one from the Open Quantum Materials Database"}, "ground_state": {"method": "r²SCAN", "program": "dft", "energy_above_hull_meV_per_atom": 41, "magnetic_order": "antiferromagnetic"}, "notes_on_the_results": {"notes": ["By Löwdin's projections, B's p orbital along the axis of Vzz holds 0.92 electrons, and the two across it 0.89 each on average. These counts move charge from anions to cations, so they compare only between sites with like neighbours, and to about 0.03 electron. In our tests an imbalance of under 0.2 electron followed the gradient poorly.", "At Mo and Fe, a coarser mesh of k-points may change the gradient by up to a quarter, or by 0.04 × 10²¹ V/m² where it is small.", "Where the asymmetry is near 1, Vzz's sign and axis say little.", "The remaining notes are on the crystal's structure and ground state.", "The crystal lies 41 meV per atom above another structure of this formula, one from the Materials Project in space group P4/mbm.", "In its magnetic order, a distortion strains the crystal by up to 0.2% and shifts atoms by up to 0.01 Å, which is averaged out in the structure that is given."]}, "run_times": {"this_property": ["r²SCAN single point with electric field gradients, 2 runs (10 atoms, spin-polarised): 49 s (1,920 k-points) and 2.0 min (4,200 k-points) on 16 vCPUs (AMD EPYC).", "r²SCAN single point (10 atoms, 1,024 k-points, spin-polarised): 34 s on 16 vCPUs (AMD EPYC).", "Together these used 54 vCPU-minutes."]}}